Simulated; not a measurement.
{"formula": "Na3VO2(HIO6)·5H2O", "space_group": "P-1", "property": "electric field gradients and quadrupole couplings", "method": {"name": "r²SCAN+rVV10", "program": "dft", "known_error": "In our tests on 74 crystals, 83 quadrupole couplings of various elements lay typically 10% from the measured ones, and within 25% four times in five, though small ones can be far off."}, "notes": ["The gradients are for atoms at rest. Vzz is the tensor's principal value of largest size. A coupling is the size of eQVzz/h, for the isotope's tabulated quadrupole moment Q (Stone, IAEA, INDC(NDS)-0833, 2021). A site's number counts its element's sites in the structure's order.", "Spin–orbit coupling is left out, which can move the gradients at and beside I. In our tests it moved some heavy elements' by next to nothing, and Bi's in Bi₂Se₃ by over half.", "Our tests had no ²H. Where water or a CH₃, NH₃ or NH₄ group turns, a measured coupling is an average, and can be far smaller.", "The remaining notes are on the crystal's structure and ground state.", "In a chromate or an alkali metal's vanadate, the gap in r²SCAN+rVV10 can be too wide, as four were by 15 to 23% in our tests."], "caution": "Some of these results are doubtful; see the notes after them.", "values": {"sites": {"Na1": {"Vzz_1e21_V_per_m2": -0.48, "asymmetry": 0.57, "isotope": "23Na", "quadrupole_coupling_size_MHz": 1.21, "highest_NQR_line_MHz": 0.638}, "Na2": {"Vzz_1e21_V_per_m2": 0.57, "asymmetry": 0.3, "isotope": "23Na", "quadrupole_coupling_size_MHz": 1.43, "highest_NQR_line_MHz": 0.726}, "Na3": {"Vzz_1e21_V_per_m2": -1.1, "asymmetry": 0.94, "isotope": "23Na", "quadrupole_coupling_size_MHz": 2.77, "highest_NQR_line_MHz": 1.58}, "V": {"Vzz_1e21_V_per_m2": -5.07, "asymmetry": 0.27, "isotope": "51V", "quadrupole_coupling_size_MHz": 6.38, "highest_NQR_line_MHz": 1.36}, "H1": {"Vzz_1e21_V_per_m2": 3.18, "asymmetry": 0.14, "isotope": "2H", "quadrupole_coupling_size_MHz": 0.22, "highest_NQR_line_MHz": 0.172}, "H2": {"Vzz_1e21_V_per_m2": 3.71, "asymmetry": 0.13, "isotope": "2H", "quadrupole_coupling_size_MHz": 0.256, "highest_NQR_line_MHz": 0.201}, "H3": {"Vzz_1e21_V_per_m2": 3.96, "asymmetry": 0.11, "isotope": "2H", "quadrupole_coupling_size_MHz": 0.273, "highest_NQR_line_MHz": 0.213}, "H4": {"Vzz_1e21_V_per_m2": 3.91, "asymmetry": 0.1, "isotope": "2H", "quadrupole_coupling_size_MHz": 0.27, "highest_NQR_line_MHz": 0.209}, "H5": {"Vzz_1e21_V_per_m2": 2.94, "asymmetry": 0.16, "isotope": "2H", "quadrupole_coupling_size_MHz": 0.203, "highest_NQR_line_MHz": 0.16}, "H6": {"Vzz_1e21_V_per_m2": 3.69, "asymmetry": 0.12, "isotope": "2H", "quadrupole_coupling_size_MHz": 0.255, "highest_NQR_line_MHz": 0.199}, "H7": {"Vzz_1e21_V_per_m2": 3.57, "asymmetry": 0.13, "isotope": "2H", "quadrupole_coupling_size_MHz": 0.247, "highest_NQR_line_MHz": 0.193}, "H8": {"Vzz_1e21_V_per_m2": 3.55, "asymmetry": 0.11, "isotope": "2H", "quadrupole_coupling_size_MHz": 0.245, "highest_NQR_line_MHz": 0.191}, "H9": {"Vzz_1e21_V_per_m2": 3.13, "asymmetry": 0.12, "isotope": "2H", "quadrupole_coupling_size_MHz": 0.216, "highest_NQR_line_MHz": 0.169}, "H10": {"Vzz_1e21_V_per_m2": 3.41, "asymmetry": 0.1, "isotope": "2H", "quadrupole_coupling_size_MHz": 0.235, "highest_NQR_line_MHz": 0.183}, "H11": {"Vzz_1e21_V_per_m2": 3.31, "asymmetry": 0.12, "isotope": "2H", "quadrupole_coupling_size_MHz": 0.229, "highest_NQR_line_MHz": 0.179}, "I": {"Vzz_1e21_V_per_m2": 12.3, "asymmetry": 0.17, "Vzz_axis": "towards a neighbouring O", "isotope": "127I", "quadrupole_coupling_size_MHz": 204, "highest_NQR_line_MHz": 60.9}, "O1": {"Vzz_1e21_V_per_m2": -14.4, "asymmetry": 0.77, "isotope": "17O", "quadrupole_coupling_size_MHz": 8.89, "highest_NQR_line_MHz": 2.44}, "O2": {"Vzz_1e21_V_per_m2": -13.6, "asymmetry": 0.83, "isotope": "17O", "quadrupole_coupling_size_MHz": 8.39, "highest_NQR_line_MHz": 2.28}, "O3": {"Vzz_1e21_V_per_m2": 16.3, "asymmetry": 0.03, "isotope": "17O", "quadrupole_coupling_size_MHz": 10.1, "highest_NQR_line_MHz": 3.03}, "O4": {"Vzz_1e21_V_per_m2": -13.3, "asymmetry": 0.69, "isotope": "17O", "quadrupole_coupling_size_MHz": 8.2, "highest_NQR_line_MHz": 2.28}, "O5": {"Vzz_1e21_V_per_m2": -13.6, "asymmetry": 0.91, "isotope": "17O", "quadrupole_coupling_size_MHz": 8.39, "highest_NQR_line_MHz": 2.25}, "O6": {"Vzz_1e21_V_per_m2": 2.57, "asymmetry": 0.87, "isotope": "17O", "quadrupole_coupling_size_MHz": 1.59, "highest_NQR_line_MHz": 0.429}, "O7": {"Vzz_1e21_V_per_m2": 12.4, "asymmetry": 0.34, "isotope": "17O", "quadrupole_coupling_size_MHz": 7.68, "highest_NQR_line_MHz": 2.25}, "O8": {"Vzz_1e21_V_per_m2": -12.2, "asymmetry": 0.89, "isotope": "17O", "quadrupole_coupling_size_MHz": 7.58, "highest_NQR_line_MHz": 2.04}, "O9": {"Vzz_1e21_V_per_m2": 3.33, "asymmetry": 0.99, "isotope": "17O", "quadrupole_coupling_size_MHz": 2.06, "highest_NQR_line_MHz": 0.546}, "O10": {"Vzz_1e21_V_per_m2": 11.7, "asymmetry": 0.45, "isotope": "17O", "quadrupole_coupling_size_MHz": 7.23, "highest_NQR_line_MHz": 2.09}, "O11": {"Vzz_1e21_V_per_m2": 16.1, "asymmetry": 0.14, "isotope": "17O", "quadrupole_coupling_size_MHz": 9.95, "highest_NQR_line_MHz": 2.97}, "O12": {"Vzz_1e21_V_per_m2": -12.9, "asymmetry": 0.81, "isotope": "17O", "quadrupole_coupling_size_MHz": 7.97, "highest_NQR_line_MHz": 2.18}, "O13": {"Vzz_1e21_V_per_m2": 11.3, "asymmetry": 0.52, "isotope": "17O", "quadrupole_coupling_size_MHz": 7.01, "highest_NQR_line_MHz": 2.01}}}, "structure": {"cell": {"a": 6.049, "b": 8.719, "c": 11.277, "alpha": 70.55, "beta": 84.98, "gamma": 82.33}, "sites": [["Na", "2i", 0.0854, 0.2336, 0.423], ["Na", "2i", 0.093, 0.4724, 0.8522], ["Na", "2i", 0.1829, 0.0799, 0.1546], ["V", "2i", 0.4432, 0.8135, 0.4657], ["H", "2i", 0.0714, 0.8188, 0.065], ["H", "2i", 0.0886, 0.4319, 0.6133], ["H", "2i", 0.1598, 0.5775, 0.3621], ["H", "2i", 0.1691, 0.1299, 0.9006], ["H", "2i", 0.1971, 0.1453, 0.6993], ["H", "2i", 0.3164, 0.5997, 0.9871], ["H", "2i", 0.3532, 0.4163, 0.0754], ["H", "2i", 0.3978, 0.8483, 0.0059], ["H", "2i", 0.4084, 0.7541, 0.1493], ["H", "2i", 0.4122, 0.377, 0.6792], ["H", "2i", 0.4916, 0.5217, 0.7118], ["I", "2i", 0.3461, 0.8674, 0.72], ["O", "2i", 0.0397, 0.5273, 0.3427], ["O", "2i", 0.0833, 0.1917, 0.9498], ["O", "2i", 0.1036, 0.7553, 0.7567], ["O", "2i", 0.1656, 0.0427, 0.7679], ["O", "2i", 0.2402, 0.504, 0.0331], ["O", "2i", 0.2411, 0.7137, 0.4576], ["O", "2i", 0.2752, 0.9763, 0.5496], ["O", "2i", 0.3387, 0.8547, 0.0879], ["O", "2i", 0.3194, 0.2846, 0.5771], ["O", "2i", 0.4129, -0.0056, 0.3198], ["O", "2i", 0.467, 0.7721, 0.8742], ["O", "2i", 0.4448, 0.4114, 0.7497], ["O", "2i", 0.4738, 0.274, 0.3559]], "relaxed_in": "r²SCAN+rVV10", "starting_structure": "a calculated one from the Materials Project"}, "ground_state": {"method": "r²SCAN+rVV10", "program": "dft", "energy_above_hull_meV_per_atom": 0, "magnetic_order": "none"}, "notes_on_the_results": {"notes": ["By Löwdin's projections, I's p orbital along the axis of Vzz holds 0.84 electrons, and the two across it 0.82 each on average. These counts move charge from anions to cations, so they compare only between sites with like neighbours, and to about 0.03 electron. In our tests an imbalance of under 0.2 electron followed the gradient poorly.", "Where the asymmetry is near 1, Vzz's sign and axis say little."]}, "run_times": {"this_property": ["r²SCAN+rVV10 single point with electric field gradients (58 atoms, 72 k-points): 40 s on 16 vCPUs (AMD EPYC).", "r²SCAN+rVV10 single point (58 atoms, 72 k-points): 53 s on 16 vCPUs (AMD EPYC).", "Together these used 25 vCPU-minutes."]}}